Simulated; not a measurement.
{"material": "amorphous Hf₀.₉Al₀.₁O₁.₉₅ on InAlAs₂", "family": "amorphous insulators on silicon, germanium and other cubic channels", "design": {"channel": "InAlAs2", "host": "Hf", "guest": "Al", "share": 0.1, "nitrogen": 0}, "what": "one cell of amorphous Hf₀.₉Al₀.₁O₁.₉₅", "formula": "Al4Hf31O68", "method": "Quenched from the melt with the learned potential PET-MAD, which also gave the vibrations, and relaxed with its cell in r²SCAN (our DFT code). The gap with vibrations is from one snapshot, so its difference from the gap at rest is noisy. A gap is at Γ. It passes over one filled level for every 20 anions, and up to as many empty ones that are spread over fewer than ten atoms. The optical permittivity is from r²SCAN in VASP.", "check_against_measurements": {"summary": "This method failed its check, against internal photoemission from one group on 12 channels and photoemission from seven groups on silicon. Between channels, a change in the insulator's conduction edge over the channel's valence edge was 0.68 eV off (root mean square), where 0.5 was allowed and predicting no change gives 0.70. A change of insulator was 0.69 eV off for electrons, against 0.64, and 0.87 for holes, against 0.92. Without silica, both were about twice as far off as predicting no change. Against internal photoemission, the conduction edges of insulators other than silica lay 0.5 eV too low on silicon, on average, and 0.5 eV too high on germanium. Barriers for holes were 0.7 eV too high on average, and Al₂O₃'s and HfO₂'s on silicon 0.9 to 2.3 eV too high. Nine of the alloy channels weren't compared, SiGe among them. The channel's gap, which the barrier for electrons subtracts, is unchecked, as are the density, the permittivity and the bonds.", "properties": {}}, "caveats": ["By our own rule, a cell is partly crystallised if its cations' strongest Bragg peak is over half a perfect crystal's. Glassy ones have 0.15 to 0.4 of it, and some lie between.", "The hybrid's gaps of these glasses can miss those of real films by about 2 eV either way. Silica's is 9.9 eV against a measured 8.9 (Afanas'ev and Stesmans, 2000)."], "quench_ps": 13.8, "partly_crystallised": false, "density_g_cm3": 8.36, "optical_permittivity_zz": 3.941, "gap_ev": {"r2scan": 4.482, "hse06": 5.574, "dielectric_dependent_pbe0": 6.365, "dielectric_dependent_pbe0_with_vibrations": 5.852}, "cations": {"Al": {"anions_around": 4.5, "median_bond_angstrom": 1.798}, "Hf": {"anions_around": 6.258, "median_bond_angstrom": 2.099}}, "largest_force_left_ev_angstrom": 0.03, "structure_from_learned_potential": {"lattice_angstrom": [[11.001, 0.0, 0.0], [0.0, 11.001, 0.0], [0.0, 0.0, 11.001]], "sites_fractional": [["Al", 0.454, 0.604, 0.7594], ["Hf", 0.9409, 0.3772, 0.2765], ["O", 0.7146, 0.5942, 0.8305], ["O", 0.8869, 0.5205, 0.1633], ["O", 0.3893, 0.0822, 0.1638], ["O", 0.5846, 0.9384, 0.7802], ["O", 0.6204, 0.4276, 0.5266], ["Hf", 0.283, 0.1549, 0.57], ["O", 0.275, 0.3036, 0.8894], ["O", 0.4117, 0.32, 0.1066], ["Al", 0.7361, 0.8273, 0.0999], ["O", 0.306, 0.0605, 0.7306], ["Hf", 0.9839, 0.465, 0.5649], ["O", 0.5554, 0.7374, 0.4415], ["Hf", 0.9692, 0.1359, 0.5334], ["Hf", 0.0485, 0.7981, 0.0431], ["Hf", 0.4417, 0.111, 0.3347], ["O", 0.6879, 0.6867, 0.0297], ["O", 0.4688, 0.5427, 0.0233], ["O", 0.7098, 0.3727, 0.8619], ["Hf", 0.4059, 0.8981, 0.1345], ["O", 0.7093, 0.7373, 0.2506], ["Hf", 0.1126, 0.0067, 0.7929], ["O", 0.694, 0.9723, 0.5393], ["O", 0.9302, 0.2118, 0.1728], ["Hf", 0.9295, 0.7738, 0.6098], ["O", 0.9866, 0.1583, 0.8935], ["O", 0.8928, 0.7982, 0.1416], ["O", 0.1227, 0.5762, 0.5107], ["O", 0.9089, 0.5204, 0.393], ["O", 0.5269, 0.9417, 0.3239], ["Al", 0.6376, 0.3682, 0.3758], ["O", 0.2876, 0.2057, 0.3782], ["Hf", 0.8063, 0.5238, 0.9802], ["O", 0.5901, 0.9071, 0.1015], ["Hf", 0.6164, 0.0493, 0.9707], ["Hf", 0.4145, 0.8518, 0.4474], ["O", 0.8515, 0.595, 0.6103], ["O", 0.348, 0.3044, 0.6192], ["O", 0.4049, 0.0353, 0.5031], ["O", 0.8661, 0.7888, 0.4315], ["Hf", 0.2055, 0.5772, 0.3459], ["Hf", 0.6634, 0.7686, 0.8514], ["O", 0.0734, 0.9571, 0.1614], ["O", 0.2553, 0.8128, 0.057], ["O", 0.0319, 0.0373, 0.4016], ["Hf", 0.0549, 0.1156, 0.0637], ["O", 0.5821, 0.5112, 0.3197], ["O", 0.4374, 0.718, 0.1723], ["O", 0.5067, 0.199, 0.9246], ["O", 0.9517, 0.9577, 0.6648], ["O", 0.3487, 0.571, 0.6372], ["Hf", 0.2168, 0.7144, 0.6228], ["O", 0.273, 0.5264, 0.1757], ["Hf", 0.5797, 0.6033, 0.1615], ["Hf", 0.0612, 0.5614, 0.861], ["O", 0.7812, 0.8072, 0.714], ["O", 0.0171, 0.9153, 0.9179], ["O", 0.5415, 0.2491, 0.3462], ["Hf", 0.7114, 0.4911, 0.6807], ["O", 0.9807, 0.3041, 0.4641], ["O", 0.2639, 0.5759, 0.854], ["Hf", 0.3074, 0.6343, 0.0353], ["O", 0.2911, 0.9087, 0.3109], ["O", 0.6667, 0.4494, 0.0838], ["O", 0.1216, 0.6263, 0.0225], ["O", 0.4226, 0.9821, 0.9602], ["O", 0.9249, 0.6641, 0.9333], ["Hf", 0.1119, 0.894, 0.3356], ["Hf", 0.3944, 0.9112, 0.7861], ["Hf", 0.7574, 0.9953, 0.7048], ["O", 0.1865, 0.2267, 0.1246], ["O", 0.7491, 0.8993, 0.9496], ["O", 0.685, 0.1529, 0.0964], ["O", 0.3169, 0.6949, 0.4368], ["O", 0.775, 0.0196, 0.2934], ["O", 0.1061, 0.4386, 0.7131], ["O", 0.8317, 0.1583, 0.6488], ["O", 0.0755, 0.7147, 0.278], ["O", 0.1105, 0.1439, 0.6413], ["O", 0.119, 0.4123, 0.2949], ["Hf", 0.2883, 0.4087, 0.7517], ["Hf", 0.3372, 0.1724, 0.9989], ["Al", 0.7784, 0.1623, 0.2212], ["Hf", 0.8531, 0.259, 0.8169], ["O", 0.7348, 0.119, 0.8451], ["O", 0.1113, 0.8243, 0.5178], ["O", 0.0536, 0.6824, 0.7151], ["O", 0.3808, 0.8184, 0.624], ["O", 0.4754, 0.4504, 0.8058], ["O", 0.3482, 0.464, 0.3874], ["Hf", 0.8877, 0.6705, 0.283], ["Hf", 0.7, 0.887, 0.3838], ["O", 0.861, 0.3786, 0.6748], ["O", 0.4719, 0.736, 0.8514], ["Hf", 0.2881, 0.3428, 0.2402], ["O", 0.5725, 0.6176, 0.6491], ["Hf", 0.5398, 0.3774, 0.967], ["Hf", 0.4863, 0.5692, 0.4834], ["O", 0.1949, 0.0653, 0.9486], ["O", 0.943, 0.422, 0.9098], ["O", 0.7706, 0.3006, 0.3151], ["O", 0.2132, 0.8491, 0.7735]]}, "structure_after_r2scan": {"lattice_angstrom": [[10.897, 0.054, -0.37], [0.054, 11.085, -0.039], [-0.37, -0.039, 11.077]], "sites_fractional": [["Al", 0.4802, 0.5992, 0.76], ["Hf", 0.9438, 0.3841, 0.2726], ["O", 0.6555, 0.5789, 0.8195], ["O", 0.8843, 0.5212, 0.1546], ["O", 0.3781, 0.0739, 0.1744], ["O", 0.5912, 0.9409, 0.7845], ["O", 0.6353, 0.4287, 0.5074], ["Hf", 0.2473, 0.1455, 0.5603], ["O", 0.3267, 0.3033, 0.8929], ["O", 0.4173, 0.3211, 0.1231], ["Al", 0.7431, 0.8142, 0.0966], ["O", 0.2996, 0.0614, 0.7262], ["Hf", 0.9812, 0.4577, 0.5608], ["O", 0.574, 0.7443, 0.4267], ["Hf", 0.9445, 0.1217, 0.517], ["Hf", 0.0601, 0.8308, 0.0492], ["Hf", 0.4381, 0.1163, 0.3456], ["O", 0.6914, 0.6762, 0.024], ["O", 0.4486, 0.5439, 0.0133], ["O", 0.7089, 0.3651, 0.8507], ["Hf", 0.4209, 0.8969, 0.1398], ["O", 0.716, 0.7344, 0.242], ["Hf", 0.1219, 0.0208, 0.7989], ["O", 0.6497, 0.9545, 0.5299], ["O", 0.9518, 0.2136, 0.189], ["Hf", 0.9256, 0.7708, 0.604], ["O", 0.9922, 0.1672, 0.8943], ["O", 0.9032, 0.8003, 0.1408], ["O", 0.1228, 0.5772, 0.5187], ["O", 0.909, 0.5232, 0.3882], ["O", 0.5241, 0.9453, 0.3169], ["Al", 0.6458, 0.3631, 0.3616], ["O", 0.2921, 0.2203, 0.3694], ["Hf", 0.7907, 0.5079, 0.9675], ["O", 0.6043, 0.9012, 0.1079], ["Hf", 0.6386, 0.039, 0.9727], ["Hf", 0.4297, 0.8569, 0.4594], ["O", 0.8473, 0.5932, 0.6058], ["O", 0.2802, 0.3065, 0.6138], ["O", 0.3941, 0.0413, 0.5029], ["O", 0.8614, 0.785, 0.4253], ["Hf", 0.2049, 0.583, 0.3635], ["Hf", 0.6843, 0.7617, 0.8442], ["O", 0.0764, 0.9767, 0.1733], ["O", 0.2547, 0.8203, 0.0642], ["O", 0.1046, 0.0609, 0.4363], ["Hf", 0.0598, 0.1317, 0.0649], ["O", 0.5916, 0.5053, 0.299], ["O", 0.441, 0.7142, 0.1707], ["O", 0.5325, 0.1922, 0.9623], ["O", 0.9212, 0.9563, 0.6242], ["O", 0.3228, 0.5904, 0.6962], ["Hf", 0.2173, 0.7281, 0.6347], ["O", 0.2556, 0.5368, 0.1843], ["Hf", 0.5794, 0.5991, 0.1425], ["Hf", 0.0386, 0.5636, 0.8568], ["O", 0.7772, 0.8089, 0.7027], ["O", 0.0166, 0.925, 0.9091], ["O", 0.5604, 0.2347, 0.356], ["Hf", 0.7108, 0.4907, 0.6675], ["O", 0.9738, 0.2972, 0.4644], ["O", 0.2238, 0.5321, 0.8988], ["Hf", 0.2854, 0.6328, 0.0451], ["O", 0.2938, 0.8933, 0.3243], ["O", 0.6536, 0.4425, 0.0681], ["O", 0.0894, 0.658, 0.0138], ["O", 0.4332, 0.983, 0.9668], ["O", 0.8698, 0.6456, 0.8812], ["Hf", 0.1204, 0.9047, 0.3472], ["Hf", 0.4019, 0.9136, 0.7914], ["Hf", 0.7431, 0.9959, 0.687], ["O", 0.1903, 0.2448, 0.1137], ["O", 0.76, 0.8864, 0.9549], ["O", 0.7383, 0.1012, 0.111], ["O", 0.3375, 0.6899, 0.4505], ["O", 0.8251, 0.0474, 0.3634], ["O", 0.0892, 0.4447, 0.7176], ["O", 0.8145, 0.1585, 0.6356], ["O", 0.0829, 0.7199, 0.2901], ["O", 0.0827, 0.1364, 0.6537], ["O", 0.1209, 0.4188, 0.3078], ["Hf", 0.2782, 0.4156, 0.7569], ["Hf", 0.352, 0.1704, 0.0151], ["Al", 0.8088, 0.1549, 0.2411], ["Hf", 0.8507, 0.2555, 0.8056], ["O", 0.7452, 0.1094, 0.8411], ["O", 0.1026, 0.8251, 0.5173], ["O", 0.0551, 0.6936, 0.7195], ["O", 0.3794, 0.8327, 0.6257], ["O", 0.4703, 0.4406, 0.7875], ["O", 0.3596, 0.4684, 0.3864], ["Hf", 0.8965, 0.6703, 0.2763], ["Hf", 0.6991, 0.8823, 0.3778], ["O", 0.8575, 0.3774, 0.6674], ["O", 0.4869, 0.7419, 0.8384], ["Hf", 0.2876, 0.3528, 0.2409], ["O", 0.5533, 0.6037, 0.6211], ["Hf", 0.5173, 0.3741, 0.9536], ["Hf", 0.5034, 0.5732, 0.4482], ["O", 0.2025, 0.0722, 0.9566], ["O", 0.9396, 0.4167, 0.9151], ["O", 0.7757, 0.3036, 0.298], ["O", 0.22, 0.8542, 0.7831]]}, "run_times": ["r²SCAN and HSE06 on the channel's crystal in our DFT code (8 atoms): 322 s on 16 vCPUs (Intel Xeon).", "melt, quench and vibrations of the glass with PET-MAD, 6 runs (103 atoms): 2,058 to 2,235 s each on 4 vCPUs (AMD EPYC).", "r²SCAN relaxation of the glass in our DFT code, 6 runs (103 atoms): 117 to 565 s each on 16 vCPUs (AMD EPYC, Intel Xeon).", "levels of the glass in our DFT code, once with HSE06 and twice with dielectric-dependent PBE0, 6 runs (103 atoms): 446 to 1,844 s each on 16 vCPUs (AMD EPYC, Intel Xeon).", "melt and quench of the insulator on the channel with PET-MAD, 10 runs (230 atoms): 615 to 1,079 s each on 16 vCPUs (AMD EPYC, Intel Xeon).", "r²SCAN relaxation of the stack in our DFT code, 10 runs (230 atoms): 261 to 886 s each on 16 vCPUs (AMD EPYC, Intel Xeon)."]}